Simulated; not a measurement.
{"formula": "SrMn2(PO4)2", "space_group": "R-3", "property": "Bader charges", "method": {"name": "r²SCAN+U (U = 1.7 eV on Mn), with Bader's analysis of the density", "program": "our DFT code", "known_error": "In our tests on over 100 crystals, our DFT code's and VASP's mean charges of an element differed by 0.01 e in the median, and by about 0.3 e at most, in perchlorates, where our DFT code's match a calculation with all the electrons."}, "notes": ["A Bader charge is not an oxidation state: in a salt it's usually smaller, and in an alloy it also counts how the atoms share the space.", "Our own script averages the atoms' charges, and gives any maximum of the density on a bond between two like atoms of a non-metal or metalloid to those atoms.", "The remaining notes are on the crystal's structure and ground state.", "In our tests on oxides of divalent Mn or Ni, the gap in r²SCAN with a U was mostly too narrow, by up to 1.8 eV.", "r²SCAN+U can choose the wrong magnetic order, or give one to a crystal that really has none."], "caution": "The crystal's structure or ground state is in some doubt; see the notes after the results.", "structure": {"cell": {"a": 4.964, "c": 21.474}, "sites": [["Sr", "3a", 0, 0, 0], ["Mn", "6c", 0, 0, 0.1782], ["P", "6c", 0, 0, 0.4164], ["O", "6c", 0, 0, 0.3463], ["O", "18f", 0.0233, 0.3884, 0.2255]], "relaxed_in": "r²SCAN+U (U = 1.7 eV on Mn)", "starting_structure": "a calculated one from the Open Quantum Materials Database"}, "values": {"mean_charges_e": {"Sr": 1.72, "Mn": 1.57, "P": 3.85, "O": -1.57}, "mean_basin_volumes_Å3": {"Sr": 17.3, "Mn": 9.6, "P": 2.8, "O": 13.8}}, "ground_state": {"method": "r²SCAN+U", "program": "our DFT code", "energy_above_hull_meV_per_atom": 36, "magnetic_order": "antiferromagnetic"}, "notes_on_the_results": {"notes": ["The remaining notes are on the crystal's structure and ground state.", "The crystal lies 36 meV per atom above another structure of this formula, one from the Materials Project in space group P-1."]}, "run_times": {"this_property": ["Our DFT code, r²SCAN+U single point with Bader charges (13 atoms, 256 k-points, spin-polarised): 20 s on 16 vCPUs (AMD EPYC)."]}}